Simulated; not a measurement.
{"material": "amorphous Si₇₇Al₁₄Mg₉ oxide", "family": "silicate glasses and oxynitrides", "design": {"base": "Si", "second": "Al", "second_percent": 14, "third": "Mg", "third_percent": 9, "fourth": null, "fourth_percent": 0, "nitrogen": 0}, "nominal_atomic_percent": {"Al": 4.93, "Mg": 3.17, "O": 64.79, "Si": 27.11}, "method": "One cell of this glass, which learned potentials quenched from the melt and DFT then relaxed. One cell's values scatter about the glass's. Springs kept the hot anions from pairing. So fast a quench leaves more disorder than a real glass has, and the composition may really crystallise or unmix. VASP then calculated the cells in r²SCAN+rVV10 at one k-point, without spin. A cell counts as relaxed if no force is over 0.15 eV/Å. A learned potential proposes how the ions follow a strain or a field, and directions in which it slides are pinned. That can leave one cell's modulus a fifth too high. The moduli are Voigt's averages, an upper bound. Neighbours are counted within 1.32 times the cation's usual distance to its three nearest anions, and their means are over the cations. The mean bond length averages each kind of bond's median. The formation energy is from the elements' crystals and molecules, whose runs had their own cutoff and k-meshes, with no correction. The electrons' responses are plain r²SCAN's. The spectrum is of independent electrons on a finer mesh, with the empty bands raised by HSE06's shift. Tauc's line is fitted where α is 30,000 to 200,000 per cm, and no gap is given where it ends well below the cells' lowest transitions. The index is at 633 nm, from ε∞ in a finite field, with that spectrum's dispersion.", "check_against_measurements": {"summary": "Against measurements on dense films and bulk glasses of oxides and oxynitrides, this method's mean error, and its root-mean-square error in a change, were: density 1% low and 5% (45 cases); Young's modulus 18% low and 21% (29 cases); index 1% high and 3% (34 cases); dielectric constant κ 3% low and 37% (76 cases); Tauc gap 13% low and 23% (31 cases, and 1 with no value). Over amorphous materials of all sorts, they were 1% high and 2% for 50 bond lengths, and 1% high and 13% for 53 coordination numbers. No formation energy or thermal conductivity was compared.", "properties": {"density": {"bar": "met", "least_change_taken_as_resolved": "12%"}, "Young's modulus": {"bar": "missed, with an error in a change of 21% (23% among films), against a bar of 11% and 64% for predicting no change", "least_change_taken_as_resolved": "26%"}, "refractive index": {"bar": "missed, with an error in a change of 4.1% among films, against a bar of 3.5% and 19% for predicting no change", "least_change_taken_as_resolved": "7%"}, "dielectric constant κ": {"bar": "missed, with an error in a change of 37% (45% among films), against a bar of 15% and 90% for predicting no change", "least_change_taken_as_resolved": "57%"}, "Tauc gap": {"bar": "missed, with an error in a change of 23%, against a bar of 9% and 39% for predicting no change", "least_change_taken_as_resolved": "26%"}, "mean bond length": {"bar": "missed, with an error in a change of 2.7% among films, against a bar of 2% and 22% for predicting no change", "least_change_taken_as_resolved": "4%"}, "mean coordination number": {"bar": "missed, with an error in a change of 13% (15% among films), against a bar of 10% and 69% for predicting no change", "least_change_taken_as_resolved": "17%"}}}, "atoms_in_the_cell": {"Al": 4, "Mg": 4, "O": 64, "Si": 27}, "density_g_per_cm3": 2.351, "youngs_modulus_gpa": 73.086, "mean_coordination": 4.114, "mean_bond_length_angstrom": 1.694, "formation_energy_ev_per_atom": -2.96, "static_dielectric_constant": 4.437, "refractive_index": 1.496, "tauc_gap_ev": 6.537, "bulk_modulus_gpa": 44.32, "shear_modulus_gpa": 29.827, "electronic_dielectric_constant": 2.212, "hse06_gap_between_levels_at_gamma_ev": 5.918, "failures": [], "structure_from_the_learned_potential": {"cubic_cell_side_angstrom": 11.23, "positions_angstrom": {"Al": [[5.606, 4.905, 9.829], [3.301, 3.785, 9.311], [10.354, 1.528, 1.167], [9.091, 3.988, 5.609]], "Mg": [[6.325, 2.863, 7.425], [0.86, 5.667, 7.214], [11.086, 10.424, 11.014], [0.947, 8.397, 8.685]], "O": [[5.011, 9.716, 7.355], [0.629, 7.293, 6.168], [6.86, 1.694, 3.659], [1.08, 5.558, 3.319], [7.399, 2.38, 0.616], [2.259, 3.536, 4.484], [1.457, 1.61, 3.023], [9.334, 1.558, 2.543], [8.553, 11.198, 4.592], [3.475, 5.756, 4.482], [4.222, 7.56, 6.186], [0.786, 0.428, 7.278], [8.813, 9.549, 2.659], [10.535, 2.836, 8.846], [8.768, 7.474, 9.613], [6.979, 4.765, 10.832], [8.438, 4.31, 1.903], [8.489, 9.14, 0.183], [2.684, 5.291, 8.43], [7.45, 6.536, 2.45], [6.507, 0.668, 7.499], [5.527, 7.324, 3.894], [0.076, 2.547, 0.126], [10.099, 9.785, 9.474], [10.501, 4.418, 6.726], [7.08, 11.077, 1.076], [9.766, 8.824, 5.055], [8.257, 3.462, 7.24], [9.36, 0.622, 0.037], [8.617, 5.182, 4.478], [2.773, 6.857, 10.527], [4.948, 6.441, 1.45], [5.571, 2.786, 5.723], [0.238, 0.547, 9.569], [5.025, 3.603, 8.752], [9.153, 2.461, 4.922], [5.02, 6.403, 9.138], [9.971, 6.386, 2.575], [2.972, 8.026, 8.317], [2.536, 9.811, 6.538], [2.728, 8.355, 1.412], [4.134, 4.501, 10.914], [2.298, 1.002, 5.315], [5.255, 0.215, 5.279], [11.003, 10.768, 3.881], [0.695, 8.156, 3.037], [5.742, 4.011, 1.765], [3.168, 4.546, 2.146], [2.175, 10.391, 2.94], [6.357, 8.73, 1.788], [0.235, 0.117, 1.398], [11.033, 9.444, 7.35], [1.121, 8.92, 10.592], [9.206, 5.135, 8.922], [3.688, 0.693, 7.438], [3.15, 8.33, 4.022], [1.94, 2.736, 9.45], [0.073, 6.667, 8.793], [7.344, 0.984, 9.765], [9.406, 7.286, 7.127], [7.583, 9.782, 8.886], [0.74, 6.717, 0.904], [4.151, 1.891, 3.625], [9.244, 0.348, 7.848]], "Si": [[6.041, 7.253, 2.363], [5.503, 1.714, 4.559], [3.708, 8.807, 7.048], [4.112, 7.216, 4.623], [3.44, 6.614, 9.088], [9.636, 3.869, 8.036], [4.471, 4.879, 1.27], [7.172, 3.912, 0.967], [2.183, 8.8, 2.863], [10.75, 10.947, 8.19], [0.453, 2.201, 9.834], [7.79, 0.939, 0.104], [0.288, 6.679, 2.463], [8.629, 5.565, 2.928], [0.882, 0.104, 2.865], [1.809, 7.742, 0.223], [9.541, 10.06, 4.036], [5.105, 0.04, 6.868], [2.61, 2.001, 4.103], [2.269, 0.206, 6.693], [8.684, 9.044, 9.826], [10.541, 8.184, 6.325], [9.694, 6.638, 8.607], [2.494, 4.849, 3.588], [7.74, 0.116, 8.465], [8.471, 1.464, 3.899], [7.676, 9.627, 1.497]]}}, "structure_relaxed_by_dft": {"cubic_cell_side_angstrom": 11.197, "positions_angstrom": {"Al": [[5.599, 4.89, 9.786], [3.313, 3.754, 9.231], [10.35, 1.542, 1.163], [9.157, 3.918, 5.68]], "Mg": [[6.343, 2.861, 7.401], [0.897, 5.637, 7.249], [10.98, 10.318, 11.04], [0.953, 8.421, 8.75]], "O": [[5.045, 9.683, 7.347], [0.634, 7.197, 6.146], [6.873, 1.69, 3.643], [0.983, 5.668, 3.295], [7.292, 2.307, 0.71], [2.225, 3.611, 4.379], [1.492, 1.588, 3.004], [9.331, 1.573, 2.538], [8.553, 11.157, 4.594], [3.544, 5.791, 4.256], [4.243, 7.608, 6.041], [0.859, 0.491, 7.286], [8.83, 9.502, 2.696], [10.492, 2.777, 8.925], [8.743, 7.444, 9.66], [6.917, 4.689, 10.854], [8.21, 4.31, 2.025], [8.9, 9.228, 0.207], [2.698, 5.269, 8.365], [7.116, 6.411, 2.979], [6.566, 0.641, 7.441], [5.087, 7.848, 3.512], [0.186, 2.528, 0.177], [10.213, 9.683, 9.345], [10.537, 4.359, 6.807], [7.135, 10.927, 0.965], [9.755, 8.777, 5.073], [8.278, 3.423, 7.279], [9.353, 0.715, 11.178], [8.719, 5.142, 4.588], [2.73, 6.812, 10.466], [4.975, 6.363, 1.324], [5.588, 2.777, 5.704], [0.289, 0.498, 9.581], [5.038, 3.603, 8.685], [9.185, 2.416, 4.947], [5.021, 6.401, 9.12], [9.725, 6.373, 2.494], [2.983, 7.998, 8.243], [2.6, 9.852, 6.492], [2.649, 8.054, 1.542], [4.084, 4.468, 10.808], [2.339, 1.123, 5.334], [5.257, 0.21, 5.24], [11.022, 10.746, 3.927], [0.402, 8.217, 2.818], [5.555, 3.9, 1.757], [2.993, 4.613, 1.996], [2.153, 10.296, 2.813], [6.651, 8.454, 1.461], [0.182, 0.098, 1.415], [11.131, 9.447, 7.254], [1.131, 8.877, 10.671], [9.207, 5.117, 8.961], [3.761, 0.731, 7.432], [2.613, 8.207, 4.21], [1.965, 2.694, 9.371], [0.108, 6.67, 8.826], [7.337, 1.07, 9.703], [9.413, 7.325, 7.193], [7.638, 9.806, 8.977], [0.592, 6.595, 0.821], [4.161, 1.929, 3.598], [9.286, 0.343, 7.832]], "Si": [[5.953, 7.254, 2.284], [5.508, 1.716, 4.532], [3.731, 8.799, 6.991], [3.921, 7.336, 4.487], [3.438, 6.595, 9.041], [9.639, 3.831, 8.106], [4.367, 4.845, 1.2], [7.024, 3.838, 1.034], [1.962, 8.71, 2.856], [10.808, 10.921, 8.145], [0.505, 2.152, 9.842], [7.769, 0.944, 0.079], [0.083, 6.666, 2.368], [8.458, 5.535, 3.069], [0.895, 0.096, 2.849], [1.746, 7.608, 0.253], [9.56, 10.02, 4.066], [5.148, 0.035, 6.837], [2.62, 2.067, 4.072], [2.335, 0.274, 6.681], [8.792, 9.024, 9.798], [10.568, 8.15, 6.327], [9.694, 6.622, 8.649], [2.41, 4.934, 3.476], [7.782, 0.151, 8.448], [8.48, 1.456, 3.901], [7.846, 9.537, 1.423]]}}, "run_times": ["melt and quench on the learned potential PET-MAD-S 1.6 (with VASP's single points, to correct its pressure), 6 runs (97 to 102 atoms): 5,242 to 6,284 s each on 4 vCPUs (AMD EPYC).", "r²SCAN+rVV10 relaxation in VASP, 6 runs (97 to 102 atoms): 284 to 749 s each on 16 vCPUs (AMD EPYC).", "r²SCAN response to a field in VASP, 4 runs (97 to 102 atoms): 916 to 1,672 s each on 16 vCPUs (AMD EPYC).", "r²SCAN+rVV10 force constants in VASP, 4 runs (97 to 102 atoms): 480 to 883 s each on 16 vCPUs (AMD EPYC).", "r²SCAN+rVV10 elastic constants in VASP, 6 runs (97 to 102 atoms): 467 to 1,042 s each on 16 vCPUs (AMD EPYC, Intel Xeon).", "HSE06 levels in VASP, 4 runs (97 to 102 atoms): 107 to 181 s each on 16 vCPUs (AMD EPYC, Intel Xeon).", "r²SCAN optical spectrum in VASP, 4 runs (97 to 102 atoms): 346 to 721 s each on 16 vCPUs (AMD EPYC, Intel Xeon).", "r²SCAN response to a field in VASP (again, by damped steps, as the Born charges had missed their sum rule), 2 runs (99 to 102 atoms): 2,474 to 2,705 s each on 16 vCPUs (AMD EPYC)."]}